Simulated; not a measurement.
{"material": "amorphous SiO₂/largely crystalline HfO₂ with an oxide layer of 50% Mg and 50% Nb", "family": "dipole layers between amorphous silica and largely crystalline hafnia", "design": {"dopant": "Nb", "codopant": "Mg", "share": 50}, "added_cations_1e14_per_cm2": {"Mg": 3.63, "Nb": 3.63}, "method": "Learned potentials made this structure. NEP89 quenched the two films, and PET-MAD relaxed them, and then, with every mass set to 25 u, melted the middle of the stack at 5000 K, held it at 3200 K for 4.5 ps, cooled it to 1400 K in 9 ps and then to 100 K, and relaxed it. r²SCAN at 500 eV (PAW, Γ point, dipole correction) then relaxed it for up to 12 steps, towards 0.12 eV/Å. Atoms tagged 0 stayed where the potentials put them, and those tagged 2 moved as one body. The undoped stacks' and crystalline oxides' values were calculated beforehand in the DFT code, with the same PAW files. A threshold shift is the vacuum step of a blank, which is the same stack with a layer of HfO₂, less this stack's.", "check_against_measurements": "This method missed its check: for six elements, differences between mean shifts were 0.32 V off, where 0.25 was allowed and predicting no change gives 0.44. That supports a large change's direction, and not its size. The other quantities are unchecked. No measured shift was compared for Nb.", "limits": "There is no silicon channel, gate metal or fixed charge, and the layer was put at the interface by hand. The potentials have no explicit long-range electrostatics. PET-MAD's energies favour large dipoles more than r²SCAN's do, so it probably exaggerates differences between layers. The slab's free faces can set its gap. The melt's height is fixed by an assumed volume for each oxide, which the added thickness mostly repeats.", "note": "This is one small glass. Its step scatters from glass to glass by 0.6 to 1.2 V, depending on the layer, so only the mean of many is a prediction. A state's shares are as the DFT code divides it among the atoms, and another division would give other shares.", "zero_of_the_shifts": "The blank only adds HfO₂ to HfO₂, which should shift nothing, yet its vacuum step lies 0.26 ± 0.05 V from that of the stack with no layer, for an unknown cause. So the zero of these shifts is unsure by about that much, and those from the blank were mostly more negative than the measured ones. This layer's mean shift is negative from the blank and positive from the stack with no layer, so the calculation doesn't show which way it moves a threshold.", "threshold_shift_of_all_cells_V": {"mean": -0.062, "standard_error": 0.082, "cells": 128, "mean_from_the_stack_with_no_layer": 0.203}, "r2SCAN": {"vacuum_step_hafnia_less_silica_eV": -0.625, "slab_gap_eV": 2.98, "highest_filled_state_shares": {"O": 0.95, "Si": 0.01, "Hf": 0.04, "Nb": 0.0, "Mg": 0.0}, "lowest_empty_state_shares": {"O": 0.31, "Si": 0.01, "Hf": 0.01, "Nb": 0.66, "Mg": 0.0}, "threshold_shift_V": -0.171, "largest_force_left_eV_per_angstrom": 0.318, "dopants": {"Mg": {"effective_coordination_number": 3.99, "oxygen_bond_angstrom": 2.022, "share_of_its_oxygens_on_Si": 0.38, "share_of_its_oxygens_on_Hf": 0.38}, "Nb": {"effective_coordination_number": 4.72, "oxygen_bond_angstrom": 1.929, "share_of_its_oxygens_on_Si": 0.26, "share_of_its_oxygens_on_Hf": 0.58}}, "Si_O_Si_bridges": 42, "oxygens_on_one_Si": 13, "O_O_bonds": 0}, "structure_from_the_learned_potentials": {"cell_angstrom": [10.5, 10.5, 29.0], "elements": "O Si O O Si O O O Si O O O Si Si O O Si O O Si Si Si O O O O O O O Si Si O O Si O Si Si O Si O O O O O O O Si O O Si O Si O Si O Si O O O Si O O O Si O O Si Si O O O O O O Hf O O Hf O Hf O Hf O O Hf O O O O O O Hf O O Hf Hf O O Hf O Hf O O O O O O Hf Hf Hf O Hf O Hf Hf O Hf O O O O Hf O O O Hf Hf O O Hf O O O Hf O O Hf O O O Hf O O O O O O Nb Nb Nb O O O O O O Mg Nb Mg O O Mg O O Mg O", "tags": "1110100111100111100000000110110111001101000010001111101001101001000010112221222212112121221121211111221121111122211211221122122112221211122212211111111111111111111111", "positions_angstrom": [[0.69, 8.018, 13.38], [10.472, 10.465, 11.453], [6.013, 6.193, 9.295], [5.727, 4.44, 7.553], [5.344, 9.746, 13.016], [9.86, 3.636, 6.153], [4.069, 10.345, 7.892], [7.462, 7.87, 10.705], [6.7, 1.416, 18.519], [6.965, 3.914, 9.942], [5.728, 8.152, 12.751], [3.89, 1.062, 5.549], [5.192, 7.603, 6.337], [6.21, 1.613, 11.226], [0.998, 4.699, 10.164], [3.216, 5.816, 9.38], [1.608, 6.058, 9.515], [2.062, 2.992, 5.902], [9.553, 6.292, 6.311], [6.739, 4.906, 8.71], [4.602, 10.347, 6.346], [10.162, 10.208, 6.779], [0.714, 2.523, 8.089], [4.682, 3.587, 5.465], [3.867, 2.398, 7.808], [9.853, 0.106, 12.901], [3.02, 1.724, 12.423], [0.279, 1.008, 5.982], [8.971, 2.468, 9.027], [8.476, 8.632, 9.646], [3.622, 2.554, 6.188], [1.327, 7.276, 10.579], [5.722, 2.877, 12.127], [6.055, 7.325, 11.34], [6.201, 0.14, 6.514], [4.479, 6.776, 9.181], [1.312, 7.079, 12.222], [0.171, 1.377, 10.636], [4.22, 1.172, 8.834], [3.203, 0.757, 10.053], [7.399, 4.626, 5.577], [4.439, 8.884, 5.639], [8.222, 4.952, 8.024], [5.248, 6.187, 5.542], [5.573, 1.485, 9.714], [1.017, 6.368, 8.018], [5.783, 4.693, 5.96], [9.318, 7.638, 8.647], [0.246, 5.809, 12.433], [0.237, 4.444, 11.586], [5.656, 9.865, 14.583], [2.893, 0.341, 11.605], [1.517, 9.99, 11.537], [8.778, 4.847, 6.477], [3.807, 9.807, 12.515], [7.301, 9.563, 7.016], [8.658, 9.953, 6.238], [0.938, 3.362, 12.542], [2.027, 4.542, 14.877], [10.303, 7.266, 7.402], [7.81, 1.805, 11.166], [10.142, 0.188, 8.333], [4.367, 7.405, 7.707], [8.3, 3.088, 10.337], [7.586, 9.566, 8.619], [0.325, 8.695, 6.748], [10.347, 1.604, 9.1], [0.586, 2.57, 6.474], [9.22, 4.028, 11.254], [6.732, 8.081, 6.614], [9.502, 9.416, 10.64], [4.717, 7.756, 10.462], [8.543, 9.56, 21.521], [5.044, 6.837, 21.72], [1.544, 8.311, 23.106], [3.181, 3.026, 19.193], [3.285, 1.915, 23.53], [10.29, 0.474, 22.0], [5.037, 4.307, 21.523], [10.29, 5.723, 22.006], [8.125, 5.082, 17.562], [5.046, 8.31, 23.11], [10.178, 5.45, 19.731], [1.366, 0.715, 18.055], [6.791, 0.473, 22.007], [10.48, 3.049, 18.942], [6.789, 1.912, 23.535], [6.722, 8.173, 19.65], [10.294, 9.606, 23.473], [1.541, 6.836, 21.718], [6.156, 2.926, 18.941], [8.522, 4.101, 19.226], [1.54, 1.587, 21.714], [6.139, 0.21, 12.028], [8.538, 3.059, 23.111], [1.522, 9.541, 19.38], [7.173, 7.268, 16.043], [1.55, 5.435, 17.781], [5.088, 9.468, 19.433], [1.421, 1.6, 14.693], [1.538, 3.059, 23.107], [6.797, 9.606, 23.483], [7.464, 4.422, 14.278], [8.97, 10.134, 17.815], [3.293, 7.167, 23.53], [3.357, 10.172, 16.678], [3.242, 5.484, 19.966], [4.826, 4.348, 19.358], [1.581, 4.289, 19.382], [3.374, 8.303, 17.064], [10.29, 1.912, 23.531], [3.291, 5.724, 22.005], [8.542, 6.837, 21.719], [7.022, 9.649, 16.058], [3.791, 4.785, 15.87], [8.54, 1.59, 21.717], [0.065, 6.809, 18.037], [8.631, 7.524, 18.155], [3.296, 9.609, 23.481], [10.295, 7.164, 23.534], [9.812, 1.831, 16.319], [8.685, 9.097, 19.496], [5.049, 9.557, 21.525], [5.041, 1.586, 21.721], [6.756, 5.413, 19.797], [8.544, 8.31, 23.107], [6.79, 5.722, 22.008], [4.978, 5.49, 17.625], [3.413, 8.342, 19.1], [3.29, 0.473, 22.004], [6.781, 4.355, 23.484], [1.547, 9.558, 21.52], [3.206, 0.204, 19.905], [5.038, 3.061, 23.109], [6.96, 0.257, 19.785], [0.02, 8.125, 19.678], [3.307, 1.394, 17.799], [8.532, 4.309, 21.526], [6.795, 7.163, 23.535], [1.538, 4.308, 21.524], [6.747, 6.749, 18.122], [10.283, 4.355, 23.48], [3.286, 4.358, 23.481], [5.092, 0.756, 18.443], [6.916, 0.876, 16.953], [8.664, 9.758, 15.05], [2.724, 6.593, 12.78], [9.978, 1.301, 18.005], [5.852, 4.408, 13.316], [2.271, 2.861, 13.804], [3.651, 2.955, 16.636], [6.0, 5.795, 11.968], [3.118, 6.967, 15.568], [10.261, 0.161, 19.93], [4.267, 3.521, 14.157], [8.455, 7.01, 13.719], [10.018, 0.783, 14.72], [8.315, 6.064, 15.201], [9.393, 8.745, 13.558], [5.519, 8.53, 17.462], [1.359, 8.318, 17.557], [1.298, 6.422, 14.742], [10.077, 6.369, 15.88], [5.167, 5.712, 14.586], [4.163, 7.205, 13.83], [8.288, 2.103, 18.726]]}, "structure_after_r2SCAN": {"cell_angstrom": [10.5, 10.5, 29.0], "elements": "O Si O O Si O O O Si O O O Si Si O O Si O O Si Si Si O O O O O O O Si Si O O Si O Si Si O Si O O O O O O O Si O O Si O Si O Si O Si O O O Si O O O Si O O Si Si O O O O O O Hf O O Hf O Hf O Hf O O Hf O O O O O O Hf O O Hf Hf O O Hf O Hf O O O O O O Hf Hf Hf O Hf O Hf Hf O Hf O O O O Hf O O O Hf Hf O O Hf O O O Hf O O Hf O O O Hf O O O O O O Nb Nb Nb O O O O O O Mg Nb Mg O O Mg O O Mg O", "tags": "1110100111100111100000000110110111001101000010001111101001101001000010112221222212112121221121211111221121111122211211221122122112221211122212211111111111111111111111", "positions_angstrom": [[0.38, 7.976, 13.315], [10.42, 10.437, 11.415], [6.008, 6.194, 9.262], [5.727, 4.44, 7.553], [5.215, 9.765, 12.869], [9.86, 3.636, 6.153], [4.069, 10.345, 7.892], [7.454, 7.841, 10.681], [5.73, 1.532, 18.167], [6.929, 3.896, 9.927], [5.696, 8.205, 12.676], [3.89, 1.062, 5.549], [5.192, 7.603, 6.337], [6.208, 1.598, 11.209], [1.046, 4.663, 10.208], [3.191, 5.864, 9.428], [1.569, 6.057, 9.538], [2.062, 2.992, 5.902], [9.553, 6.292, 6.311], [6.739, 4.906, 8.71], [4.602, 10.347, 6.346], [10.162, 10.208, 6.779], [0.714, 2.523, 8.089], [4.682, 3.587, 5.465], [3.867, 2.398, 7.808], [9.795, 0.075, 12.851], [2.709, 1.516, 12.663], [0.279, 1.008, 5.982], [8.959, 2.458, 9.033], [8.452, 8.611, 9.627], [3.622, 2.554, 6.188], [1.123, 7.253, 10.547], [5.552, 2.836, 12.029], [6.006, 7.388, 11.289], [6.201, 0.14, 6.514], [4.479, 6.776, 9.181], [1.25, 7.15, 12.204], [0.136, 1.369, 10.637], [4.22, 1.172, 8.834], [3.118, 0.983, 10.043], [7.399, 4.626, 5.577], [4.439, 8.884, 5.639], [8.222, 4.952, 8.024], [5.248, 6.187, 5.542], [5.6, 1.381, 9.695], [1.017, 6.368, 8.018], [5.783, 4.693, 5.96], [9.318, 7.638, 8.647], [0.353, 5.74, 12.506], [0.242, 4.398, 11.611], [5.1, 9.82, 14.461], [2.755, 0.372, 11.523], [1.446, 9.92, 11.399], [8.778, 4.847, 6.477], [3.809, 9.794, 12.107], [7.301, 9.563, 7.016], [8.658, 9.953, 6.238], [0.749, 3.218, 12.56], [1.52, 4.55, 14.761], [10.303, 7.266, 7.402], [7.798, 1.877, 11.21], [10.142, 0.188, 8.333], [4.367, 7.405, 7.707], [8.298, 3.124, 10.331], [7.586, 9.566, 8.619], [0.325, 8.695, 6.748], [10.347, 1.604, 9.1], [0.586, 2.57, 6.474], [9.203, 4.133, 11.181], [6.732, 8.081, 6.614], [9.433, 9.414, 10.62], [4.74, 7.854, 10.356], [7.56, 9.69, 21.206], [4.06, 6.967, 21.405], [0.561, 8.442, 22.791], [2.241, 3.207, 18.476], [2.302, 2.046, 23.215], [9.307, 0.605, 21.685], [4.053, 4.438, 21.208], [9.307, 5.854, 21.692], [7.145, 5.195, 17.215], [4.062, 8.441, 22.796], [9.22, 5.548, 19.441], [0.439, 0.854, 17.735], [5.808, 0.603, 21.692], [9.524, 3.192, 18.584], [5.806, 2.043, 23.22], [5.765, 8.348, 19.386], [9.31, 9.737, 23.158], [0.558, 6.967, 21.403], [5.216, 3.035, 18.64], [7.524, 4.233, 18.906], [0.557, 1.718, 21.399], [6.208, 0.249, 12.093], [7.554, 3.19, 22.796], [0.599, 9.691, 19.077], [6.476, 7.624, 15.882], [0.633, 5.634, 17.541], [4.07, 9.628, 19.098], [0.939, 1.598, 14.957], [0.554, 3.189, 22.792], [5.813, 9.737, 23.168], [7.053, 4.419, 14.123], [8.012, 10.181, 17.492], [2.31, 7.297, 23.215], [2.432, 10.116, 16.335], [2.289, 5.543, 19.654], [3.877, 4.422, 19.067], [0.651, 4.396, 19.039], [2.378, 8.278, 16.839], [9.306, 2.042, 23.216], [2.308, 5.854, 21.69], [7.559, 6.968, 21.404], [6.626, 9.799, 15.864], [3.37, 4.959, 15.498], [7.557, 1.72, 21.403], [-0.863, 6.947, 17.844], [7.695, 7.555, 18.037], [2.312, 9.74, 23.166], [9.311, 7.295, 23.219], [8.925, 1.913, 16.036], [7.732, 9.205, 19.236], [4.065, 9.688, 21.21], [4.058, 1.716, 21.406], [5.796, 5.539, 19.496], [7.561, 8.441, 22.793], [5.807, 5.853, 21.693], [4.134, 5.506, 17.349], [2.361, 8.465, 18.876], [2.307, 0.604, 21.689], [5.798, 4.486, 23.17], [0.564, 9.688, 21.205], [2.269, 0.343, 19.602], [4.054, 3.191, 22.794], [5.936, 0.403, 19.45], [-0.91, 8.293, 19.44], [2.358, 1.452, 17.155], [7.548, 4.44, 21.212], [5.812, 7.293, 23.22], [0.554, 4.438, 21.209], [5.777, 6.936, 17.884], [9.3, 4.485, 23.166], [2.303, 4.488, 23.166], [4.095, 0.894, 18.012], [6.045, 1.038, 16.625], [8.141, 9.908, 14.712], [2.768, 6.926, 12.574], [9.049, 1.455, 17.75], [5.52, 4.456, 13.077], [1.956, 2.728, 13.992], [3.074, 2.834, 15.855], [5.828, 5.841, 11.816], [2.564, 6.908, 15.35], [9.271, 0.323, 19.593], [3.824, 3.861, 13.722], [7.953, 7.058, 13.618], [9.582, 0.863, 14.566], [7.475, 6.176, 15.089], [9.062, 8.738, 13.406], [4.421, 8.466, 17.307], [0.37, 8.464, 17.252], [0.505, 6.238, 14.634], [9.248, 6.397, 15.765], [5.009, 5.87, 14.53], [4.001, 7.469, 13.894], [7.339, 2.224, 18.439]]}, "run_times": ["melt and quench of 2 cells with the learned potential PET-MAD, 64 runs (166 atoms): 3,460 to 5,289 s each on 4 vCPUs (AMD EPYC).", "r²SCAN relaxation, 128 runs (166 atoms): 103 to 1,461 s each on 16 vCPUs (AMD EPYC, Intel Xeon).", "HSE06 single point, 4 runs (166 atoms): 423 to 511 s each on 16 vCPUs (AMD EPYC)."]}